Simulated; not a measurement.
{"formula": "MgRhZn2", "space_group": "P4/mmm", "property": "plasma frequency and Fermi velocity", "method": {"name": "r²SCAN", "program": "The DFT code and BoltzTraP2 26.3.1", "known_error": "In our tests on 28 metals, its plasma frequencies missed the measured ones by 13% in the median and were mostly too high, most of all in the magnets Fe and FeSn, at 1.7 and 2.6 times the measured."}, "notes": ["BoltzTraP2 interpolated the bands from 765 irreducible k-points. The sums over the Fermi surface are at 300 K, without spin–orbit coupling. The plasma frequency is Drude's, unscreened. All electrons are taken to have one mean free path λ, which isn't calculated. Correlations that make electrons heavier are left out."], "caution": "The crystal's structure or ground state is in some doubt; see the notes after the results.", "values": {"plasma_frequency_eV": 6.43, "rms_fermi_velocity_1e5_m_per_s": 7.06, "resistivity_times_mean_free_path_1e-16_ohm_m2": 8.91, "lowest_plasma_frequency_eV": 5.64, "highest_plasma_frequency_eV": 6.8, "resistivity_times_mean_free_path_along_best_axis_1e-16_ohm_m2": 8.57, "resistivity_times_mean_free_path_along_worst_axis_1e-16_ohm_m2": 9.69}, "structure": {"cell": {"a": 3.837, "c": 3.898}, "sites": [["Mg", "1a", 0, 0, 0], ["Rh", "1c", 0.5, 0.5, 0], ["Zn", "2e", 0, 0.5, 0.5]], "relaxed_in": "r²SCAN", "starting_structure": "a calculated one from the Alexandria database"}, "ground_state": {"method": "r²SCAN", "program": "dft", "energy_above_hull_meV_per_atom": 55, "magnetic_order": "none"}, "notes_on_the_results": {"notes": ["The plasma frequency is 6.80 eV in the ab plane and 5.64 along c, with a root mean square of 6.43. On their own k-mesh, these sums have 0.46 states per eV and atom at the Fermi level.", "The resistivity times λ is 8.57 × 10⁻¹⁶ Ω m² in the ab plane and 9.69 along c, with a harmonic mean of 8.91.", "The remaining notes are on the crystal's structure and ground state.", "Another structure of this formula, one from Alexandria in space group I4/mmm, lies 37 meV per atom below the crystal."]}, "run_times": {"this_property": ["r²SCAN single point with band energies, 5 runs (4 atoms, 700 k-points): from 4 s (bands at 128 k-points) to 16 s (bands at 765 k-points) on 4 vCPUs, summing to 38 s.", "BoltzTraP2, band interpolation and Boltzmann transport, 3 runs (4 atoms, 3 bands): from 7 s (128 irreducible k-points) to 11 s (765 irreducible k-points) on 4 vCPUs (AMD EPYC), summing to 25 s.", "Together these used 4.2 vCPU-minutes."]}}